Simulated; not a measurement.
{"formula": "WNiP", "space_group": "P-62m", "property": "electron–phonon coupling and superconductivity", "method": {"name": "Harmonic phonons and their coupling to the electrons by linear response in PBEsol, with spin–orbit coupling, and then the isotropic Eliashberg equations, with an assumed μ* of 0.13, the conventional value (arXiv:cond-mat/9604124), which we take at the phonons' root mean square energy", "program": "dft", "known_error": "In our tests on 11 heavy superconductors it gave 0.4 to 3.4 times the measured transition temperatures, and typically 0.8 times."}, "notes": ["The mesh of phonons stands for a supercell 11 Å wide. The electrons' smearing of 0.4 eV, with which the phonons were calculated, can hide a weak charge-density wave. For the sums over the Fermi surface, the phonons and their coupling were interpolated onto a much denser mesh.", "In our test, V and two compounds of Ni got three to five times their measured transitions, and other crystals that are rich in V, Cr or Ni may too.", "Our own script gets the gap at 0 K, which is Δ and not 2Δ, from the isotropic transition by Mitrović's fit, the coherence length from that gap, and the penetration depth from λ and the plasma energy, as means over directions for a crystal without defects.", "It's in PBEsol since we don't run r²SCAN's linear response with spin–orbit coupling."], "caution": "Some of these results are doubtful; see the notes after them.", "structure": {"cell": {"a": 5.79, "c": 3.769}, "sites": [["W", "3f", 0.4144, 0, 0], ["Ni", "3g", 0.7473, 0, 0.5], ["P", "1a", 0, 0, 0], ["P", "2d", "1/3", "2/3", 0.5]], "relaxed_in": "r²SCAN", "starting_structure": "a calculated one from the Materials Project"}, "values": {"electron_phonon_coupling_lambda": 0.76, "lambda_by_the_element_that_moves": {"W": 0.39, "Ni": 0.2, "P": 0.18}, "three_lowest_branches_share_of_lambda_percent": 22, "most_strongly_coupled_share_of_the_zone_that_gives_half_of_lambda_percent": 35, "superconducting_temperature_K": 7.1, "superconducting_temperature_at_other_mu_star_K": {"0.10": 9.3, "0.16": 5.2}, "superconducting_temperature_anisotropic_K": 7.9, "superconducting_temperature_by_mcmillans_formula_K": 7.8, "superconducting_temperature_by_allen_and_dynes_formula_K": 8.1, "superconducting_gap_meV": 1.1, "gap_spread_percent": 14, "london_penetration_depth_nm": 100, "coherence_length_nm": 19, "sommerfeld_coefficient_with_phonon_enhancement_mJ_per_K2_per_mol_of_formula_units": 12, "states_of_both_spins_at_fermi_level_per_eV_per_atom": 0.98, "plasma_energy_eV": 2.6, "root_mean_square_fermi_speed_1e6_m_per_s": 0.18, "coupling_weighted_logarithmic_mean_phonon_energy_meV": 20, "coupling_weighted_root_mean_square_phonon_energy_meV": 26, "lambda_times_mean_square_phonon_energy_meV2": 540, "phonon_energy_below_which_half_of_lambda_lies_meV": 18, "highest_phonon_energy_meV": 53}, "ground_state": {"method": "r²SCAN", "program": "dft", "energy_above_hull_meV_per_atom": 52, "magnetic_order": "none"}, "notes_on_the_results": {"notes": ["The values aren't for the structure given, but for the one to which it relaxes again in PBEsol without spin–orbit coupling, where its volume is 0.8% smaller.", "The density of states is averaged over much less than 0.1 eV, and a mean over that range differs from it.", "The anisotropic transition temperature is from equations that let the gap vary over the Fermi surface, and follow the density of states away from the Fermi level. At a quarter of that temperature, the middle 90% of the states at the Fermi level have gaps of 1.18 to 1.36 meV, a spread of 14% of their mean.", "With an eighth of the points on the mesh for the Fermi surface, λ comes out within 1%, and the transition within 0.1 K. The density of states on the mesh for the Fermi surface is 4% above the converged one, so λ is probably about as much too high. The figure that is given for the states at the Fermi level is the converged one, and not the mesh's. The phonons' own mesh wasn't refined. At q = (0, 0, 0.5) and q = (0.5, 0, 0.5) in the reciprocal axes of the cell that is given, where a distortion would double the primitive cell, the phonons are merely interpolated, so an instability there could be missed.", "The Fermi level lies on a narrow peak, where the density of states is 60% above its mean over about 0.2 eV either way. The smeared phonons don't feel that peak, and scattering would wash it out, so λ may be too high. Spin fluctuations are left out, and if they are strong here they would lower the transition, or remove it.", "The remaining notes are on the crystal's structure and ground state.", "Learned potentials relaxed some other structures of this formula and put them higher, and DFT didn't calculate them, so one may still be lower."]}, "run_times": {"this_property": ["PBEsol single point, 2 runs (9 atoms): 5 s (96 k-points) and 13 s (1,053 k-points) on 4 vCPUs (AMD EPYC).", "PBEsol relaxation (9 atoms, 490 k-points, 5 steps): 14 s on 4 vCPUs (AMD EPYC).", "PBEsol+SOC DFPT electron–phonon coupling with its ground state, Boltzmann resistivity and Eliashberg equations (9 atoms, 324 k-points, 12-point q-mesh, 6,144-point fine k- and q-mesh): 25 min on 60 vCPUs (AMD EPYC).", "Together these used 25 vCPU-hours."]}}